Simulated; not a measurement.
{"material": "amorphous Si₆₀Bi₂₅Hf₁₅ oxide", "nominal_atomic_percent": {"Bi": 8.7, "Hf": 5.22, "O": 65.22, "Si": 20.87}, "how_its_cells_were_made": "The learned potential PET-MAD-S 1.6 cooled 6 melts of about 100 atoms (starting temperature 4000 to 4400 K) at 88 to 97 K/ps, with its pressure corrected to DFT's, to 45% of their starting temperature, and then to 300 K in a few ps. VASP, in r²SCAN+rVV10 without spin, then relaxed each glass's atoms and volume at 0 K. Springs kept the hot anions from pairing. So fast a quench leaves more disorder than a real glass has, and the composition may really crystallise or unmix.", "cells": 6, "density": {"method": "The volume that VASP's r²SCAN+rVV10 gave after the learned potential's quench.", "known_error": "It was 4% from the measured density (root mean square) in 45 oxide glasses and dense films.", "g_per_cm3": 4.91}, "thermal_conductivity": {"method": "Calculated by the harmonic theory of Allen and Feldman, in r²SCAN+rVV10 without spin, by our plane-wave PAW DFT code. That relaxed each cell's atoms again at its volume, to 0.003 eV/Å, and found its force constants by perturbation theory, at 500 eV and Γ. They were interpolated to 4×4×4 wavevectors, with the long-ranged forces of the Born charges. A mode's diffusivity sums its couplings to the others by the heat flux, and we gave that sum's delta function a Gaussian's standard deviation of 1.2 to 1.3 meV, which is four spacings of the lower half of the modes. The modes have Bose–Einstein statistics, and the structure is frozen at every temperature. Anharmonicity, the long free paths of sound waves, any electrons' heat and a film's interfaces are left out.", "known_error": "It usually reads low, and it failed its check on films. For about 55 bulk oxide glasses at room temperature, it gave a median 0.8 of the measured value, and 0.65 to 1.1 for eight in ten. About a quarter of those were measured as diffusivities, which we multiplied by our own heat capacities. For 19 oxide and nitride films the median was 0.8 too, but that range was 0.5 to 1.6, and it predicted the changes between one laboratory's films no better than assuming none. In–Zn and In–Ga–Zn oxides read 0.45 to 0.75, and no oxide of Hf or Zr could be checked. Other temperatures are nearly unchecked, and the cold values can be much lower still, as Si₃N₄'s was at 100 K.", "numerical_tests": "In tests on three to fourteen oxide cells each, other k-points, a higher cutoff or HSE06 moved the value at 300 K by under 2%. Twice the atoms moved Al₂O₃'s by 2%, and SiO₂'s by −1 ± 8%. VASP's force constants, with our own sum, agreed within 3% in two cells.", "at_300_k_w_per_m_k": 0.53, "its_standard_error_over_the_cells": 0.01, "by_cell_at_300_k_w_per_m_k": {"1": 0.513, "2": 0.554, "3": 0.509, "4": 0.574, "5": 0.529, "6": 0.505}, "thermal_diffusivity_at_300_k_mm2_per_s": 0.282, "by_temperature_w_per_m_k": {"100 K": 0.294, "150 K": 0.385, "200 K": 0.448, "250 K": 0.495, "300 K": 0.53, "400 K": 0.58, "500 K": 0.612, "600 K": 0.632}}, "minimum_thermal_conductivity": {"method": "Cahill and Pohl's formula, for comparison, with the speeds of sound from Voigt's averages of VASP's r²SCAN+rVV10 elastic constants. For those a learned potential proposed how the ions follow a strain.", "known_error": "For about 75 oxides and nitrides, the value at 300 K was a median 1.0 times the measured one, and 0.7 to 1.6 for eight in ten. Such cells' Young's moduli average about a fifth under the measured ones, so the speeds are probably a tenth low.", "longitudinal_and_transverse_speeds_km_per_s": [3.89, 2.27], "at_300_k_w_per_m_k": 0.73, "at_high_temperature_w_per_m_k": 0.78}, "thermodynamics": {"method": "Our harmonic sums over the same r²SCAN+rVV10 modes of our DFT code, at constant volume.", "known_error": "They weren't checked against measurements. They leave out anharmonicity, expansion, the glass transition and the configurational entropy.", "heat_capacity_j_per_g_k": {"100 K": 0.166, "150 K": 0.239, "200 K": 0.298, "250 K": 0.345, "300 K": 0.383, "400 K": 0.439, "500 K": 0.476, "600 K": 0.5}, "vibrational_entropy_at_300_k_j_per_k_and_mole_of_atoms": 18.7, "zero_point_energy_mev_per_atom": 86.4}, "vibrations": {"method": "Our sums over the same harmonic r²SCAN+rVV10 modes and Allen–Feldman diffusivities of our DFT code, with the cells pooled. A participation ratio is 1 where all atoms share a mode's energy equally.", "known_error": "They weren't checked against measurements. In four cells of various glasses, VASP's wavenumbers agreed within about 5 cm⁻¹ (root mean square). So small a cell describes the lowest band poorly, and overstates a localised mode's participation ratio.", "columns": ["per cent of the modes", "their mean diffusivity in mm²/s", "per cent of the conductivity at 300 K", "their mean participation ratio at Γ", "per cent of the infrared intensity at Γ, by the Born charges of every cell"], "by_wavenumber_per_cm": {"0 to 100": [11.8, 0.451, 27.9, 0.19, 0.7], "100 to 200": [14.8, 0.339, 25.4, 0.37, 3.1], "200 to 300": [12.4, 0.273, 16.0, 0.36, 4.4], "300 to 400": [12.3, 0.226, 11.6, 0.36, 6.3], "400 to 500": [11.3, 0.227, 9.4, 0.35, 11.1], "500 to 600": [7.9, 0.165, 4.0, 0.25, 6.7], "600 to 700": [4.3, 0.12, 1.3, 0.19, 4.8], "700 to 800": [4.3, 0.1, 0.8, 0.17, 4.5], "800 to 900": [4.3, 0.088, 0.6, 0.1, 11.0], "900 to 1000": [6.9, 0.149, 1.2, 0.14, 22.0], "1000 to 1100": [6.6, 0.223, 1.3, 0.17, 17.5], "1100 to 1200": [2.8, 0.187, 0.4, 0.09, 7.2], "1200 to 1300": [0.4, 0.08, 0.0, 0.03, 0.8]}}, "dielectric_response": {"method": "Perturbation theory in r²SCAN+rVV10 by our DFT code, on a shifted 2×2×2 mesh, with the ions' part from the harmonic modes at Γ. One soft mode can dominate that part in a cell, so these are medians over every cell.", "known_error": "These weren't themselves checked against measurements. In 356 oxide cells both constants were a median 2% above those of a method in VASP, whose static constant erred by about 25% against measured oxides. That one was 1.6 to 1.8 times too high for five of nine films with much La or Zr, and only 0.4 to 0.6 of the four highest measured constants, those of Nb₂O₅, SrTa₂O₆, LaLuO₃ and a bismuth borate.", "electronic_dielectric_constant": 3.04, "static_dielectric_constant": 8.87, "mean_born_charges_e": {"Bi": 3.69, "Hf": 4.52, "O": -1.93, "Si": 3.42}}, "run_times": ["r²SCAN+rVV10 relaxation, perturbation theory with a field and Allen–Feldman sums in our DFT code, 6 runs (98 to 103 atoms): 480 to 700 s each on 16 vCPUs (AMD EPYC)."]}